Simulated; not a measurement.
{"formula": "Sc4Mg3Au", "space_group": "P4/mmm", "property": "Mössbauer parameters", "of": {"nucleus": "197Au"}, "method": {"name": "r²SCAN", "program": "dft", "known_error": "Those of linear gold(I) were 11 to 38% too small, and those of square-planar gold(III) up to 1.9 mm/s off, most of all where the measured one is near zero. These runs use the DFT code's usual PAW data, as the ground state did."}, "notes": ["The hyperfine field rests on the calculated magnetic order, leaves out its orbital and dipolar parts, which can be as large, and isn't given as a value. It has hardly been tested at this nucleus, and may be several times off.", "Spin–orbit coupling is left out, which can move the gradients at and beside Au. In our tests it moved some heavy elements' by next to nothing, and Bi's in Bi₂Se₃ by over half.", "The gradients are those of the magnetic state, whose order, uneven filling of the orbitals or slight distortion can give a site a gradient or an asymmetry that the structure's symmetry forbids.", "The line was fitted to shifts from −1.47 to +2.45 mm/s, so one outside that range may be further off."], "caution": "The crystal's structure or ground state is in some doubt; see the notes after the results.", "structure": {"cell": {"a": 3.523, "c": 14.222}, "sites": [["Sc", "2g", 0, 0, 0.132], ["Sc", "2g", 0, 0, 0.3895], ["Mg", "1c", 0.5, 0.5, 0], ["Mg", "2h", 0.5, 0.5, 0.2584], ["Au", "1d", 0.5, 0.5, 0.5]], "relaxed_in": "r²SCAN", "starting_structure": "a calculated one from the Alexandria database"}, "values": {"sites": {"Au": {"isomer_shift_mm_per_s": null, "quadrupole_splitting_mm_per_s": -1.51, "Vzz_1e21_V_per_m2": -14.3, "asymmetry": 0, "Vzz_axis": "along c", "contact_hyperfine_field_T": null}}}, "ground_state": {"method": "r²SCAN", "program": "dft", "energy_above_hull_meV_per_atom": 38, "magnetic_order": "antiferromagnetic", "kind_of_order_is_decided_in_this_method": false}, "notes_on_the_results": {"notes": ["The parameters are for atoms at rest. Velocities are for the γ ray of 77.3 keV. The splitting has the sign of eQVzz, for the ground level's tabulated quadrupole moment Q of +547 mb (Stone, IAEA, INDC(NDS)-0833, 2021).", "At Au the isomer shift comes out as +5.82 mm/s.", "At Au the calculation gives a contact hyperfine field of zero.", "By Löwdin's projections in the DFT code, Au's d orbitals hold 9.60 electrons, and dxy + dx²−y² − (dxz + dyz)/2 − dz² is 0.00, with z along the axis of Vzz. These counts move charge from anions to cations, so they compare only between sites with like neighbours, and to about 0.03 electron. A positive imbalance makes Vzz more positive, but uneven p orbitals, which aren't counted, often outweigh it.", "The isomer shift is against a source in Pt, from the density at the nucleus by a straight line that is fitted to the measured shifts of 12 sites. It misses those by nearly a fifth of their range, so the shift isn't given as a value.", "The remaining notes are on the crystal's structure and ground state.", "The magnetic order is undecided, since the lowest states are too close to rank with confidence. DFT often gives a metal weak moments that the real one lacks, so this one's may not be real."]}, "run_times": {"this_property": ["r²SCAN single point with electric field gradients (8 atoms, 2,312 k-points, spin-polarised): 6.1 min on 4 vCPUs (Intel Xeon).", "r²SCAN single point with electric field gradients on a coarser k-mesh as a check (8 atoms, 1,014 k-points, spin-polarised): 3.4 min on 4 vCPUs (Intel Xeon).", "r²SCAN single point (8 atoms, 484 k-points, spin-polarised): 2.4 min on 4 vCPUs (AMD EPYC).", "Together these used 47 vCPU-minutes."]}}